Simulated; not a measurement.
{"formula": "LiNdTiO4", "space_group": "P4/nmm", "property": "electronic permittivity and Born charges", "method": {"name": "HSE06 perturbation theory, with the ions held, on the structure from r²SCAN", "program": "our DFT code", "known_error": "In our tests of HSE06 on 19 crystals without moments, the electronic permittivity was typically 2% from the measured one, and at worst 35% too low, but no tested crystal had 4f in the core."}, "notes": ["The indices and the reflectance, at normal incidence, hold well below the gap and above the vibrations, and the polarisability is by Clausius and Mossotti's relation. A single permittivity is a mean over directions, and the single index and the reflectance follow from the mean electronic permittivity. The principal indices are listed lowest first, and the birefringence is their spread.", "Tensors have x along a and y in the plane of a and b, and a Born tensor is that of the atom at its site's listed position, with a row for each direction of the field. An element's sites are numbered in the structure's order.", "The structure's stability wasn't tested in HSE06.", "The remaining notes are on the crystal's structure and ground state.", "Nd is calculated as trivalent, with its 4f electrons held in the core, so their moment and levels are left out. Its PAW file is pslibrary's, regenerated with an added f projector that was set by agreement with VASP.", "The gap in r²SCAN is usually too narrow, but the 4f levels that are left out, above all Pr's and Tb's, can really lie inside a wide gap, and make the real one narrower still."], "values": {"electronic_permittivity": 4.19, "refractive_index": 2.05, "principal_refractive_indices": [2.018, 2.06, 2.06], "birefringence": 0.042, "reflectance_below_the_gap": 0.118, "electronic_polarisability_Å3_per_formula_unit": 10.3, "electronic_permittivity_tensor": [[4.24, 0, 0], [0, 4.24, 0], [0, 0, 4.07]], "born_charges_e": [{"site": "Li", "mean": 1.14, "tensor": [[1.01, 0, 0], [0, 1.01, 0], [0, 0, 1.41]]}, {"site": "Nd", "mean": 3.69, "tensor": [[3.66, 0, 0], [0, 3.66, 0], [0, 0, 3.73]]}, {"site": "Ti", "mean": 5.27, "tensor": [[5.67, 0, 0], [0, 5.67, 0], [0, 0, 4.47]]}, {"site": "O1", "mean": -2.5, "tensor": [[-2.44, 0, 0], [0, -2.44, 0], [0, 0, -2.61]]}, {"site": "O2", "mean": -2.1, "tensor": [[-1.29, 0, 0], [0, -1.29, 0], [0, 0, -3.7]]}, {"site": "O3", "mean": -2.75, "tensor": [[-1.95, 0, 0], [0, -4.66, 0], [0, 0, -1.65]]}]}, "structure": {"origin_choice": 2, "cell": {"a": 3.712, "c": 12.152}, "sites": [["Li", "2a", 0.75, 0.25, 0], ["Nd", "2c", 0.25, 0.25, 0.3833], ["Ti", "2c", 0.25, 0.25, 0.7925], ["O", "2c", 0.25, 0.25, 0.576], ["O", "2c", 0.25, 0.25, 0.939], ["O", "4f", 0.75, 0.25, 0.2485]], "relaxed_in": "r²SCAN", "starting_structure": "a calculated one from the Materials Project"}, "ground_state": {"method": "r²SCAN", "program": "our DFT code", "energy_above_hull_meV_per_atom": 14, "magnetic_order_without_4f_moments": "none"}, "run_times": {"this_property": ["Our DFT code, HSE06 single point (14 atoms, 32 k-points): 23 s on 16 vCPUs (AMD EPYC).", "Our DFT code, HSE06 DFPT permittivity and Born charges with their ground state (14 atoms, 32 k-points): 2.3 min on 16 vCPUs (AMD EPYC).", "Together these used 43 vCPU-minutes."]}}